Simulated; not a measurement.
{"formula": "Zr6NbRh2", "space_group": "C2/m", "property": "optical response and colour of a metal", "method": {"name": "r²SCAN", "program": "dft", "known_error": "In our tests on 21 metals, its reflectance near 633 nm missed the measured one by 4 percentage points in the median, but by 19 to 28 in copper, TiN and AuAl₂, and in an earlier test by 38 in VN."}, "notes": ["The spectrum is that of independent particles, without local fields or spin–orbit coupling. The free electrons' damping isn't calculated, but taken as 0.1 eV. The transitions between bands are smeared by 0.1 eV, and their lifetimes, which would smooth peaks and dips, are left out.", "A reflectance is a flat surface's at normal incidence, and the colour is that of its mirror reflection in daylight. They and ε are means over polarisations. The film is free-standing and has that mean ε, and the sunlight is AM1.5G. The sphere is far smaller than the wavelength, and a value for a range is a mean over photon energy.", "The lowest plasmon is taken as the first energy at which ε₁ rises through zero with an ε₂ under 2, or under 5 if that zero is sharp. The strongest peak of energy loss can lie far higher. Over 8 eV ε₁ often grazes zero, so the plasmon can be many eV wide, and another zero could have counted. Its energy hasn't been tested against measurement."], "structure": {"cell": {"a": 10.553, "b": 4.716, "c": 8.782, "beta": 124.63}, "sites": [["Zr", "4i", 0.0315, 0, 0.353], ["Zr", "4i", 0.3285, 0, 0.1342], ["Zr", "4i", 0.3352, 0, 0.7794], ["Nb", "2a", 0, 0, 0], ["Rh", "4i", 0.3249, 0, 0.4419]], "relaxed_in": "r²SCAN", "starting_structure": "a calculated one from the Alexandria database"}, "values": {"unscreened_plasma_energy_of_free_electrons_eV": 2.93, "least_unscreened_plasma_energy_over_polarisations_eV": 2.7, "polarisation_of_plasmon_and_onset": "in the direction in which the crystal conducts best", "lowest_plasmon_eV": 17.17, "interband_onset_eV": null, "reflectance_percent": {"450 nm": 54, "550 nm": 58, "633 nm": 61, "650 nm": 61}, "permittivity_at_633_nm": {"ε1": -4.5, "ε2": 25}, "interband_ε2": {"0.5 eV": 112, "0.75 eV": 69, "1 eV": 50, "1.25 eV": 40, "1.5 eV": 36, "2 eV": 24, "3 eV": 16, "5 eV": 11}, "plasmonic_quality_−ε1/ε2_at_633_nm": 0.18, "colour_CIELAB": {"L*": 81, "a*": 0, "b*": 4, "C*": 4}, "sunlight_absorbed_by_an_opaque_piece_percent": 37, "daylight_through_a_10_nm_film_percent": 20, "width_of_hyperbolic_range_eV": 0.0, "absorption_of_a_small_sphere_in_water_um2_per_um3": {"400 to 700 nm": 13, "700 to 1350 nm": 3.9}, "mean_interband_ε2_from_800_to_2500_nm": 56}, "ground_state": {"method": "r²SCAN", "program": "dft", "energy_above_hull_meV_per_atom": 82, "magnetic_order": "none"}, "notes_on_the_results": {"notes": ["The free electrons' plasma energy is 2.93 eV (3.1 along b, 3.0 at 15° from c and 2.7 at 19° from a). The plasmon is given for light polarised in the direction in which the crystal conducts best. With the transitions between bands, the lowest plasmon lies at 17.17 eV, where that polarisation's ε₁ rises through zero and ε₂, with the free electrons' part, is 0.82.", "For light polarised in the direction in which the crystal conducts best, the ε₂ of the transitions between bands is already over 1 at 0.3 eV, the lowest energy that is looked at, so no onset is given. A clear window, in which it stays under 1 just above the plasmon, is looked for only where the plasmon lies under 5 eV.", "At 633 nm, depending on the polarisation, the reflectance runs from 59 to 64%, a contrast of 5 points.", "The absorption of a small sphere of it in water has no strong, clear peak between 0.5 and 5 eV, but rises to 49 μm² per μm³ by 5 eV. The sphere's plasmon needs ε₁ near −3.5 and a small ε₂.", "From 2.69 eV to 3.42 eV, ε₁ is negative for one polarisation and positive for another, and that is the widest of several such stretches. But to count as hyperbolic it has to be larger in size than ε₂ in both, and no such range is 0.05 eV wide. Within that stretch it comes nearest at 3.04 eV, where ε is −3.2 + 15i at 6° from a and 2.6 + 17i nearly perpendicular to the ab plane."]}, "run_times": {"this_property": ["r²SCAN single point with independent-particle optics (9 atoms, 324 k-points, 158 bands, k·p interpolation between the k-points): 3.0 min on 4 vCPUs (AMD EPYC)."]}}